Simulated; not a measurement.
{"formula": "VMo2", "space_group": "I4/mmm", "property": "relaxed structure and formation energy", "method": {"name": "r²SCAN", "program": "dft", "known_error": "On alloys and other crystals with few anions or none in our tests, it missed measured formation enthalpies by 0.05 eV per atom and volumes by 1.5% on average. Its competing phases and elements may have used one too. Put on one zero, their energies agreed within 0.13 meV per atom in nine of ten, but about one magnetic run in fifty ended in another state."}, "notes": ["A learned potential took the relaxation's first steps, and DFT finished it. No distortion of lower symmetry was looked for, except any that an order of spins or orbitals brings, so the crystal may be unstable against one.", "The hull is built from a list of measured and predicted phases of these elements, in the same method. Most of those were relaxed by a learned potential and then loosely by DFT, which in a few left the potential's cell as it was.", "In our tests the cohesive energies of 22 transition metals missed by 0.4 eV per atom on average, and a compound carries its elements' errors in proportion.", "The states at the Fermi level are averaged over about 0.1 eV.", "The formation energy is relative to bcc V and bcc Mo.", "Our list of phases has no other structure of this formula, so none was compared."], "structure": {"cell": {"a": 3.092, "c": 9.264}, "sites": [["V", "2a", 0, 0, 0], ["Mo", "4e", 0, 0, 0.3344]], "relaxed_in": "r²SCAN", "before_relaxation": {"source": "a calculated one from the Alexandria database", "space_group": "I4/mmm", "cell": {"a": 3.109, "c": 9.3}, "sites": [["V", "2a", 0, 0, 0], ["Mo", "4e", 0, 0, 0.3348]]}}, "values": {"formation_energy_eV_per_atom": -0.131, "energy_above_hull_meV_per_atom": 0, "cohesive_energy_eV_per_atom": 5.44, "band_gap_eV": 0.0, "states_at_fermi_level_per_eV_per_atom": 0.48, "unenhanced_sommerfeld_coefficient_mJ_per_K2_per_mol_of_atoms": 1.14, "density_g_per_cm3": 9.11, "volume_Å3_per_atom": 14.76, "magnetic_order": "none", "dimensions_of_bonding": 3, "is_polar": false, "nearest_neighbours_Å": {"V–Mo": 2.67}, "neighbours": {"V": "10 Mo (8 at 2.67 and 2 at 3.10 Å) and 4 V at 3.09 Å", "Mo": "5 V (4 at 2.67 and 1 at 3.10 Å) and 9 Mo (4 at 2.69, 1 at 3.07 and 4 at 3.09 Å)"}, "lowest_mixture_of_other_formulas": [{"formula": "V2Mo5", "space_group": "C2/m", "share_of_atoms": 0.583, "formation_energy_eV_per_atom": -0.115, "structure_is_from": "Alexandria"}, {"formula": "V2Mo3", "space_group": "R-3m", "share_of_atoms": 0.417, "formation_energy_eV_per_atom": -0.137, "structure_is_from": "Alexandria"}], "energy_above_that_mixture_meV_per_atom": -7}, "notes_on_the_results": {"notes": ["The relaxed crystal is itself among the listed phases, one from Alexandria.", "No lower state came from starting with parallel or opposed spins. The first, coarse run had moments, which died in the relaxation."]}, "run_times": {"relaxation_and_ground_state": ["The learned potential PET-OMat, first guess at the structure, which DFT may not use (3 atoms): 11 s on 4 vCPUs (AMD EPYC).", "r²SCAN single point, 9 runs: from 4 s (3 atoms, 800 k-points, light settings) to 12 s (6 atoms, 400 k-points, spin-polarised, light settings) on 4 vCPUs (AMD EPYC), summing to 64 s.", "r²SCAN relaxation, 2 runs (3 atoms, 800 k-points, spin-polarised, 5 steps): 9 to 11 s each on 4 vCPUs (AMD EPYC).", "r²SCAN relaxation (3 atoms, 4,500 k-points, 6 steps): 6 s on 16 vCPUs (AMD EPYC).", "r²SCAN single point with band energies (3 atoms, 972 k-points, bands at 387 k-points): 9 s on 4 vCPUs (AMD EPYC).", "Together these used 8.5 vCPU-minutes."]}}